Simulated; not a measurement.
{"formula": "Rb2Cr2UO10", "space_group": "P-1", "property": "refractive index and optical absorption", "method": {"name": "r²SCAN with spin–orbit coupling, by independent particles, with the shift that would give HSE06's gap without the coupling, and without excitons, local fields or phonons", "program": "dft", "known_error": "In our tests it missed 15 measured gaps of compounds of Tl, Pb or Bi by 0.4 eV on average, mostly too low, and eight refractive indices were 4% too high."}, "notes": ["Each transition is smeared by 0.1 eV, which limits how well an onset is placed.", "The onsets share the error of HSE06's gap.", "The remaining notes are on the crystal's structure and ground state.", "Where empty 5f levels set the gap, that in r²SCAN can be far narrower than a hybrid functional's, and we haven't tested it against measurement.", "With spin–orbit coupling a gap in r²SCAN is usually too narrow, so it needn't be nearer the real one than the gap without."], "caution": "Some of these results are doubtful; see the notes after them.", "structure": {"cell": {"a": 7.835, "b": 10.507, "c": 13.804, "alpha": 100.48, "beta": 102.78, "gamma": 94.77}, "sites": [["Rb", "2i", 0.0406, 0.3012, 0.4365], ["Rb", "2i", 0.0694, 0.4704, 0.8264], ["Rb", "2i", 0.3282, 0.0432, 0.6391], ["Rb", "2i", 0.3914, 0.2653, 1.0212], ["Cr", "2i", 0.1386, 0.9082, 0.3437], ["Cr", "2i", 0.0853, 0.8205, 0.8345], ["Cr", "2i", 0.4159, 0.6629, 0.6703], ["Cr", "2i", 0.3773, 0.6065, 0.148], ["U", "2i", 0.1728, 0.8937, 0.0756], ["U", "2i", 0.3938, 0.6469, 0.4358], ["O", "2i", -0.0075, 0.7748, 0.0731], ["O", "2i", 0.0656, 0.2934, 0.2316], ["O", "2i", 0.0057, 0.9329, 0.9131], ["O", "2i", 0.035, 0.197, 0.6966], ["O", "2i", 0.0965, 0.0318, 0.4178], ["O", "2i", 0.1732, 0.5698, 0.4227], ["O", "2i", 0.2043, 0.9542, 0.246], ["O", "2i", 0.2447, 0.5888, 0.6911], ["O", "2i", 0.2176, 0.5148, 0.0647], ["O", "2i", 0.1817, 0.8868, 0.7619], ["O", "2i", 0.2231, 0.7636, 0.9221], ["O", "2i", 0.3045, 0.8427, 0.409], ["O", "2i", 0.3573, 0.7672, 0.5943], ["O", "2i", 0.3516, 0.0093, 0.0741], ["O", "2i", 0.3455, 0.6049, 0.2645], ["O", "2i", 0.3831, 0.7602, 0.1301], ["O", "2i", 0.3857, 0.2761, 0.55], ["O", "2i", 0.4411, 0.4462, 0.8655], ["O", "2i", 0.4451, 0.2698, 0.2274], ["O", "2i", 0.5054, 0.559, 0.5904]], "relaxed_in": "r²SCAN", "starting_structure": "a calculated one from the Materials Project"}, "values": {"refractive_index_at_long_wavelengths": 1.87, "electronic_permittivity": 3.51, "refractive_index_at_589_nm": 1.93, "refractive_index_at_589_nm_by_polarisation": {"at 32° from b": 1.88, "at 40° from a": 1.94, "at 3° from c": 1.98}, "birefringence_at_long_wavelengths": 0.085, "birefringence_at_589_nm": 0.096, "abbe_number": 20, "onset_of_direct_absorption_at_1_per_μm_eV": 3.77, "onset_above_band_gap_eV": 0.03, "onset_of_direct_absorption_at_10_per_μm_eV": 4.19, "direct_absorption_at_589_nm_per_μm": 0, "efficiency_of_an_ideal_solar_cell_0.5_μm_thick_by_direct_absorption_percent": 0.3}, "ground_state": {"method": "r²SCAN", "program": "dft", "energy_above_hull_meV_per_atom": 0, "magnetic_order": "none"}, "notes_on_the_results": {"notes": ["Every transition is moved up by 1.47 eV, which without the coupling would make the least direct gap 4.06 eV, as in HSE06. The coupling narrows r²SCAN's least direct gap by 0.32 eV, to 2.27 eV, which the shift makes 3.74 eV. It narrows r²SCAN's band gap by 0.32 eV, and the same change turns the 4.06 eV in HSE06 into 3.74 eV.", "Some polarisation reaches 1 per μm at 3.74 eV, and at 4.08 eV all of them do, a spread of 0.34 eV. The first polarisation lies at 31° from b and the last at 34° from a, 89° apart.", "Up to 11 eV, the mean ε₂, smoothed by 0.1 eV, has peaks of 3.5 at 5.2 eV, 3.1 at 7.0 eV and 3.8 at 8.5 eV.", "Without the coupling, by the same functional and shift, absorption would reach 1 per μm at 4.07 eV, which is 0.01 eV above its band gap of 4.06 eV; the spread between polarisations would be 0.17 eV; the index at 589 nm would be 1.93; the Abbe number would be 19.9; a film's efficiency would be 0.0%.", "With an empty 5f shell, the real absorption can begin far under HSE06's gap. UO₃'s begins about 1 eV under it (Wei et al., Chem. Sci. 16, 6744, 2025), and uranyl salts absorb from 2.5 eV (Skrodzki et al., Sci. Rep. 8, 11629, 2018), though our HSE06 gives UO₂F₂ a gap of 5.0 eV. r²SCAN misplaces the f levels of uranium, so the transitions from or to them are unreliable.", "A uranyl group also absorbs light from about 2.5 eV (Skrodzki et al., 2018, Sci. Rep. 8, 11629), by an excitation within the group, which a band gap leaves out.", "The remaining notes are on the crystal's structure and ground state.", "The crystal's relaxation moved far from the starting structure.", "The ground state's band edges weren't searched for again with spin–orbit coupling, so its gap with that may be too wide."]}, "run_times": {"this_property": ["r²SCAN single point (60 atoms, 12 k-points): 11 s on 16 vCPUs (AMD EPYC).", "HSE06 single point with band energies (60 atoms, 6 k-points, bands at 6 k-points): 16 min on 32 vCPUs (Intel Xeon).", "r²SCAN+SOC single point with band energies (60 atoms, 12 k-points, with a search for the band edges over many further k-points): 54 s on 16 vCPUs (AMD EPYC).", "r²SCAN+SOC single point with independent-particle optics (60 atoms, 6 k-points, 48-point k-mesh for the optics, 600 empty bands): 2.8 h on 32 vCPUs (Intel Xeon).", "r²SCAN single point with independent-particle optics, 2 runs (60 atoms, 540 bands): 82 s (6 k-points, 48-point k-mesh for the optics) and 86 s (16 k-points, 8-point k-mesh for the optics, k·p interpolation between the k-points) on 16 vCPUs (AMD EPYC).", "Together these used 100 vCPU-hours."]}}